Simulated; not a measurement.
{"formula": "TiFeAs", "space_group": "P-62m", "property": "magnetic ground state among collinear orders", "method": {"name": "r²SCAN", "program": "dft", "known_error": "On metals of V to Ni other than oxides and halides in our tests, it told rightly whether a magnet has a net moment or is an antiferromagnet in 82 of 96, made strong magnets' net moments 14% too large on average, and gave moments to 13 of 22 that have no magnetic order."}, "notes": ["The moments are spins alone, and a site's is that within a sphere whose radius is about 0.4 of its atom's shortest bond.", "r²SCAN puts the magnetic metals Cr, Fe and Co too low in energy beside many of their compounds, so one that has been made can seem unstable, most of all where that element is among its competing phases.", "r²SCAN can give a metal moments that are too large, or that the real one lacks, and can choose the wrong order."], "caution": "Some of these results are doubtful; see the notes after them.", "structure": {"cell": {"a": 6.434, "c": 3.493}, "sites": [["Ti", "3f", 0.4066, 0, 0], ["Fe", "3g", 0.7438, 0, 0.5], ["As", "1a", 0, 0, 0], ["As", "2d", "1/3", "2/3", 0.5]], "relaxed_in": "r²SCAN", "starting_structure": "a calculated one from the Materials Project"}, "values": {"magnetic_order": "antiferromagnetic", "kind_of_order_is_decided_in_this_method": true, "net_moment_μB_per_formula_unit": 0.0, "site_moments_μB": {"Ti": [0.16, -0.16, 0.02, -0.02], "Fe": [2.19, -2.19, 2.13, -2.13]}, "list_of_orders": [{"order": "the ground state's order (spins opposed in none of the Fe–Fe pairs at 2.87 Å, none at 3.46 Å, 2/3 at 4.21 Å and 2/3 at 6.44 Å)", "energy_meV_per_magnetic_atom": -79}, {"order": "spins opposed in 2/3 of the Fe–Fe pairs at 2.87 Å, none at 3.46 Å, 2/3 at 4.21 Å and none at 6.44 Å", "energy_meV_per_magnetic_atom": -38}, {"order": "spins opposed in 2/3 of the Fe–Fe pairs at 2.87 Å, none at 3.46 Å, 2/3 at 4.21 Å and 2/3 at 6.44 Å", "energy_meV_per_magnetic_atom": -33}, {"order": "spins opposed in none of the Fe–Fe pairs at 2.87 Å, all at 3.46 Å, none at 4.21 Å and none at 6.44 Å", "energy_meV_per_magnetic_atom": -16.4}, {"order": "parallel spins", "energy_meV_per_magnetic_atom": 0}]}, "ground_state": {"method": "r²SCAN", "program": "dft", "energy_above_hull_meV_per_atom": 28}, "notes_on_the_results": {"notes": ["By their coarse meshes of k-points, the list's energies can be several meV off.", "Spins are parallel out to 3.49 Å, and opposed in 2/3 of the Fe–Fe pairs at 4.21 Å and in none at 4.51 Å. The spins form (100) layers 1.4 to 2.7 Å apart, three up and three down.", "This is the lowest state found from 15 collinear starts. The list's distances and energies, per Fe, are from rougher runs with fewer k-points, on the structure relaxed from parallel spins. With the two compared states relaxed and with the full k-points, this state lies 85 meV per Fe below parallel spins. The list leaves out further states, from −3.3 up.", "By our own fit to the orders' energies, the couplings compete. So a non-collinear order, which this search leaves out, is likely to be lower.", "In its magnetic order, a distortion shifts atoms by up to 0.02 Å, which is averaged out in the structure that is given."]}}